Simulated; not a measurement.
{"series": "Core levels of the products of the adsorption of B2H6 on metals with adsorbed O", "what_changes": "the metal, with its usual cover of O", "about": "These values are gathered from the members' own records, and the series may have further members that aren't given here. A pair of members is compared in the methods that have both. The methods disagree on it if two put it in opposite orders, each by more than any stated margin, and it's otherwise too close to tell if one is within that margin. Signs are counted likewise. A percentage is null where the mean size is within the margin. Agreement between methods doesn't show that they're right.", "quantities": [{"quantity": "B 1s binding energy from the Fermi level, in eV", "methods_and_checks": ["Plane-wave PAW DFT in VASP 6.6.1, as the difference of total energies with and without a core hole, corrected on a surface for the hole's periodic images. Each functional takes the same structure, which r²SCAN+rVV10 in our DFT code relaxed, mostly from a learned potential's proposal. Each element's binding energies are tied to one measured line, so the functionals' agreement on their size shows little, and it's their changes between members that test them. The runs have a frozen core, and on our test molecules r²SCAN's 2p shifts of Al, Si, P and S were on average 6 to 7% larger than all-electron PySCF's, by up to 0.6 eV, and some metals' were off by as large a share or more. A small shift whose initial- and final-state parts nearly cancel can be off by a larger one. A member with unlike atoms of an element gives the sort that its note names. Unless the quantity names an element, that atom can be of another element from one member to the next, as the one that binds comes first. Outside metals each face has its own zero, its vacuum level, so a change of binding energy between faces includes that of their potentials, and spectra wouldn't show it as it stands. Members can differ in their site and coverage, and their own records have the known errors."], "members": [{"member": "Mo(110), with half a layer of O in threefold hollows (2×1)", "note": "1s of B in BH3, bonded to 3 H, and to O and Mo of the surface; its sort is unchecked against measurements", "r²SCAN": 189.87, "RPBE": 190.2, "PBEsol": 190.05}, {"member": "Ru(0001), with a quarter layer of O in hcp hollows (2×2)", "note": "1s of B in B2H5, bonded to 3 H and B, and to 2 Ru of the surface; its sort is unchecked against measurements", "r²SCAN": 188.67, "RPBE": 189.08, "PBEsol": 188.98}, {"member": "Ir(111), with a quarter layer of O in fcc hollows (2×2)", "note": "1s of B in B2H4, bonded to 2 H and B, and to O and Ir of the surface; its sort is unchecked against measurements", "r²SCAN": 189.86, "RPBE": 190.22, "PBEsol": 190.13}], "agreement": {"margin": 0.1, "all methods": {"on_each_member's_sign": {"agree": 3, "disagree": 0}, "on_each_pair's_order": {"agree": 2, "disagree": 0, "too_close_to_tell": 1}}, "RPBE against r²SCAN": {"on_each_member's_sign": {"agree": 3, "disagree": 0}, "on_each_pair's_order": {"agree": 2, "disagree": 0, "too_close_to_tell": 1}, "mean_difference": 0.367, "mean_absolute_difference_as_percent_of_the_mean_size": 0.2, "mean_absolute_difference_in_changes_between_members_as_percent_of_their_mean_size": 6.7}, "PBEsol against r²SCAN": {"on_each_member's_sign": {"agree": 3, "disagree": 0}, "on_each_pair's_order": {"agree": 2, "disagree": 0, "too_close_to_tell": 1}, "mean_difference": 0.253, "mean_absolute_difference_as_percent_of_the_mean_size": 0.1, "mean_absolute_difference_in_changes_between_members_as_percent_of_their_mean_size": 10.8}}}, {"quantity": "shift from free B2H6's B bonded to 4 H and B, in eV", "methods_and_checks": ["Plane-wave PAW DFT in VASP 6.6.1, as the difference of total energies with and without a core hole, corrected on a surface for the hole's periodic images. Each functional takes the same structure, which r²SCAN+rVV10 in our DFT code relaxed, mostly from a learned potential's proposal. Each element's binding energies are tied to one measured line, so the functionals' agreement on their size shows little, and it's their changes between members that test them. The runs have a frozen core, and on our test molecules r²SCAN's 2p shifts of Al, Si, P and S were on average 6 to 7% larger than all-electron PySCF's, by up to 0.6 eV, and some metals' were off by as large a share or more. A small shift whose initial- and final-state parts nearly cancel can be off by a larger one. A member with unlike atoms of an element gives the sort that its note names. Unless the quantity names an element, that atom can be of another element from one member to the next, as the one that binds comes first. Outside metals each face has its own zero, its vacuum level, so a change of binding energy between faces includes that of their potentials, and spectra wouldn't show it as it stands. Members can differ in their site and coverage, and their own records have the known errors."], "members": [{"member": "Mo(110), with half a layer of O in threefold hollows (2×1)", "note": "1s of B in BH3, bonded to 3 H, and to O and Mo of the surface; counted from free B2H6's B bonded to 4 H and B; its sort is unchecked against measurements", "r²SCAN": -1.83, "RPBE": -2.0, "PBEsol": -1.8}, {"member": "Ru(0001), with a quarter layer of O in hcp hollows (2×2)", "note": "1s of B in B2H5, bonded to 3 H and B, and to 2 Ru of the surface; counted from free B2H6's B bonded to 4 H and B; its sort is unchecked against measurements", "r²SCAN": -2.92, "RPBE": -3.0, "PBEsol": -2.73}, {"member": "Ir(111), with a quarter layer of O in fcc hollows (2×2)", "note": "1s of B in B2H4, bonded to 2 H and B, and to O and Ir of the surface; counted from free B2H6's B bonded to 4 H and B; its sort is unchecked against measurements", "r²SCAN": -1.23, "RPBE": -1.42, "PBEsol": -1.15}], "agreement": {"margin": 0.1, "all methods": {"on_each_member's_sign": {"agree": 3, "disagree": 0}, "on_each_pair's_order": {"agree": 3, "disagree": 0}}, "RPBE against r²SCAN": {"on_each_member's_sign": {"agree": 3, "disagree": 0}, "on_each_pair's_order": {"agree": 3, "disagree": 0}, "mean_difference": -0.147, "mean_absolute_difference_as_percent_of_the_mean_size": 7.4, "mean_absolute_difference_in_changes_between_members_as_percent_of_their_mean_size": 6.5}, "PBEsol against r²SCAN": {"on_each_member's_sign": {"agree": 3, "disagree": 0}, "on_each_pair's_order": {"agree": 3, "disagree": 0}, "mean_difference": 0.1, "mean_absolute_difference_as_percent_of_the_mean_size": 5.0, "mean_absolute_difference_in_changes_between_members_as_percent_of_their_mean_size": 9.5}}}, {"quantity": "shift from the substrate's own line, of a surface atom that the species has changed, in eV", "methods_and_checks": ["Plane-wave PAW DFT in VASP 6.6.1, as the difference of total energies with and without a core hole, corrected on a surface for the hole's periodic images. Each functional takes the same structure, which r²SCAN+rVV10 in our DFT code relaxed, mostly from a learned potential's proposal. Each element's binding energies are tied to one measured line, so the functionals' agreement on their size shows little, and it's their changes between members that test them. The runs have a frozen core, and on our test molecules r²SCAN's 2p shifts of Al, Si, P and S were on average 6 to 7% larger than all-electron PySCF's, by up to 0.6 eV, and some metals' were off by as large a share or more. A small shift whose initial- and final-state parts nearly cancel can be off by a larger one. A member with unlike atoms of an element gives the sort that its note names. Unless the quantity names an element, that atom can be of another element from one member to the next, as the one that binds comes first. Outside metals each face has its own zero, its vacuum level, so a change of binding energy between faces includes that of their potentials, and spectra wouldn't show it as it stands. Members can differ in their site and coverage, and their own records have the known errors."], "members": [{"member": "Mo(110), with half a layer of O in threefold hollows (2×1)", "note": "3d5/2 of surface Mo bonded to 2 H, O and 10 Mo, and to B of the species; its sort is unchecked against measurements", "r²SCAN": 0.11, "RPBE": 0.09, "PBEsol": 0.08}, {"member": "Ru(0001), with a quarter layer of O in hcp hollows (2×2)", "note": "3d5/2 of surface Ru bonded to H and 9 Ru, and to 2 B of the species; its sort is unchecked against measurements", "r²SCAN": -0.24, "RPBE": -0.22, "PBEsol": -0.25}, {"member": "Ir(111), with a quarter layer of O in fcc hollows (2×2)", "note": "4f7/2 of surface Ir bonded to H and 9 Ir, and to B of the species; its sort is unchecked against measurements", "r²SCAN": -0.31, "RPBE": -0.3, "PBEsol": -0.32}], "agreement": {"margin": 0.1, "all methods": {"on_each_member's_sign": {"agree": 2, "disagree": 0, "too_close_to_tell": 1}, "on_each_pair's_order": {"agree": 2, "disagree": 0, "too_close_to_tell": 1}}, "RPBE against r²SCAN": {"on_each_member's_sign": {"agree": 2, "disagree": 0, "too_close_to_tell": 1}, "on_each_pair's_order": {"agree": 2, "disagree": 0, "too_close_to_tell": 1}, "mean_difference": 0.00333, "mean_absolute_difference_as_percent_of_the_mean_size": 7.6, "mean_absolute_difference_in_changes_between_members_as_percent_of_their_mean_size": 9.5}, "PBEsol against r²SCAN": {"on_each_member's_sign": {"agree": 2, "disagree": 0, "too_close_to_tell": 1}, "on_each_pair's_order": {"agree": 2, "disagree": 0, "too_close_to_tell": 1}, "mean_difference": -0.0167, "mean_absolute_difference_as_percent_of_the_mean_size": 7.6, "mean_absolute_difference_in_changes_between_members_as_percent_of_their_mean_size": 4.8}}}]}